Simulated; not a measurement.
{"guest": "B", "face": "tetragonal WSi₂(112)", "about": "B in place of W, from the face inwards. That bears on whether it gathers at the face of a growing film of WSi2, or is buried in it. The face was cut from the crystal with a = 3.23, c = 7.86 Å, with Si outermost. Its outer atoms shift off their symmetric places, in patterns that lie within 0.02 eV a cell of one another.", "method": "Plane-wave PAW DFT in VASP 6.6.1, with its usual datasets at 450 eV. rev-vdW-DF2 made the structures, from the proposals of the learned potential PET-MAD. RPBE, BEEF-vdW and r²SCAN+rVV10 are single points on those, with all lengths scaled to each one's own lattice. The face is an ideal one, in a small cell with no other defect, and energies are electronic unless they say otherwise. The slab is W20Si48, 10.4 Å thick with its lowest 20 atoms held, in a cell of 0.83 nm² by 24 Å. Its k-mesh is 3×2 shifted for structures and 4×4 shifted for energies, which are extrapolated from a Gaussian smearing of 0.2 eV, and have a dipole correction. The slab's runs have no spin, and each state was tested for a magnet from one start in rev-vdW-DF2. Against rev-vdW-DF2's, lengths are +0.5% in RPBE, +0.0% in BEEF-vdW, -0.6% in r²SCAN+rVV10. The guest is counted from BH3 less 3/2 H2, in the gas, and the atom that it replaces from solid W, which needn't be in equilibrium with this compound.", "search": "One W atom was replaced in each of 3 of its planes. At each site, PET-MAD relaxed 32 starts up to 1.5 Å off the site, and DFT the lowest one or two that stayed within 2.4 Å of it and left the other atoms on theirs. Any structure in which whole planes of the film had slid was set aside, even if lower, since these values are for the unfaulted film. The guest may be lower between the atoms, on top of the face, or where a neighbour has filled the site, none of which is sought here, and nor is any barrier.", "known_errors": ["Our check against measurements, mostly quoted ones, had only lone atoms in pure metals, with no halogen and only two on a lattice site. It added the interstitials' zero-point energies. For the deepest H's energy against the enthalpy of solution in the bulk, in 14 cases (H), rev-vdW-DF2 was off by a mean 0.11 eV (24% of their mean size), and by 21% in the changes between them, which met our mark. The first figure is 42% in RPBE, 52% in BEEF-vdW and 23% in r²SCAN+rVV10. For the face's state against the deepest, beside the enthalpy of segregation, in 15 cases (C, S, Si and H), rev-vdW-DF2 was off by a mean 0.29 eV (23% of their mean size), and by 56% in the changes between them, which missed our mark. The first figure is 25% in RPBE, 25% in BEEF-vdW and 30% in r²SCAN+rVV10. Those on a lattice site were off by 0.70 eV (50%) and 0.75 eV (79%), against measurements that we had marked beforehand as weak.", "In random samples, the differences between a case's states and tops moved by a mean 0.01 eV (1% of their mean size) and at most 0.10 eV, in 174 cases, with two more k-points each way in rev-vdW-DF2. Lone atoms' formation energies then moved by a mean 0.01 eV (1% of their mean size) and at most 0.14 eV, in 171 cases. The Bader charges' grid wasn't tested.", "Our DFT code, a second code with its own datasets, differed on the energies between states and tops by a mean 0.02 eV (1% of their mean size) and at most 0.14 eV, in 122 cases, and in r²SCAN+rVV10 by a mean 0.02 eV (1% of their mean size) and at most 0.15 eV, in 122 cases. It didn't repeat the formation energies.", "On lattice sites, a larger slab moved those differences in rev-vdW-DF2 by a mean 0.11 eV (13% of their mean size) and at most 0.53 eV, in 18 cases, and the formation energies by a mean 0.09 eV (5% of their mean size) and at most 0.59 eV, in 20 cases.", "Between the atoms, a larger slab moved those differences in rev-vdW-DF2 by a mean 0.08 eV (4% of their mean size) and at most 0.37 eV, in 9 cases, and the formation energies by a mean 0.05 eV (4% of their mean size) and at most 0.20 eV, in 9 cases.", "With three times the starts, on the same potential, 1 of 119 states and 1 of 15 tops were new or over 0.05 eV lower."], "sites": [{"site_under_the_outermost_atoms_Å": 1.2, "the_guest_lies": "beside or over the vacancy, rather than in it", "formation_energy_eV": {"rev-vdW-DF2": 2.44, "RPBE": 2.79, "BEEF-vdW": 2.71, "r²SCAN+rVV10": 2.95, "range": "0.51 eV, 19% of their mean size", "signs": "agree"}, "energy_over_that_at_5.1_Å_eV": {"rev-vdW-DF2": -0.9, "RPBE": -0.8, "BEEF-vdW": -1.0, "r²SCAN+rVV10": -0.95, "range": "0.20 eV, 22% of their mean size", "signs": "agree"}, "in_rev-vdW-DF2": {"move_off_the_site_Å": 1.18, "height_over_the_clean_face's_outermost_atoms_Å": -1.93, "nearest_neighbours_Å": {"Si": [2.02, 2.08, 2.14, 2.27], "W": [2.29]}, "bader_charge_e": -1.39, "largest_move_of_a_film_atom_Å": 0.67, "it_and_its_neighbours_Å": "B 0.00 0.00 -1.93; Si -1.54 1.21 -1.46; Si 0.95 -0.16 -3.77; Si -1.23 -1.14 -0.60; Si 0.83 2.05 -2.43; W -1.41 -1.30 -3.19"}}, {"site_under_the_outermost_atoms_Å": 3.1, "the_guest_lies": "beside or over the vacancy, rather than in it", "formation_energy_eV": {"rev-vdW-DF2": 2.03, "RPBE": 2.3, "BEEF-vdW": 2.34, "r²SCAN+rVV10": 2.5, "range": "0.47 eV, 21% of their mean size", "signs": "agree"}, "energy_over_that_at_5.1_Å_eV": {"rev-vdW-DF2": -1.31, "RPBE": -1.29, "BEEF-vdW": -1.37, "r²SCAN+rVV10": -1.41, "range": "0.12 eV, 9% of their mean size", "signs": "agree"}, "in_rev-vdW-DF2": {"move_off_the_site_Å": 0.89, "height_over_the_clean_face's_outermost_atoms_Å": -3.79, "nearest_neighbours_Å": {"Si": [2.01, 2.08, 2.13, 2.25], "W": [2.42]}, "bader_charge_e": -1.22, "largest_move_of_a_film_atom_Å": 1.36, "it_and_its_neighbours_Å": "B 0.00 0.00 -3.79; Si 0.59 -0.12 -1.87; Si -1.81 1.04 -3.75; Si 0.64 -0.18 -5.81; Si 0.53 2.09 -4.42; W -1.64 -1.26 -5.04"}}, {"site_under_the_outermost_atoms_Å": 5.1, "the_guest_lies": "beside or over the vacancy, rather than in it", "formation_energy_eV": {"rev-vdW-DF2": 3.34, "RPBE": 3.59, "BEEF-vdW": 3.71, "r²SCAN+rVV10": 3.9, "range": "0.56 eV, 15% of their mean size", "signs": "agree"}, "in_rev-vdW-DF2": {"move_off_the_site_Å": 1.28, "height_over_the_clean_face's_outermost_atoms_Å": -5.32, "nearest_neighbours_Å": {"Si": [2.0, 2.02, 2.12], "W": [2.25]}, "bader_charge_e": -1.32, "largest_move_of_a_film_atom_Å": 0.26, "it_and_its_neighbours_Å": "B 0.00 0.00 -5.32; Si -1.67 -0.13 -4.23; Si 0.88 -1.36 -6.53; Si 0.71 -1.31 -3.81; W -1.46 -0.15 -7.02"}}], "doubts": ["Some of these results are doubtful; see the notes after them."], "notes_on_the_results": {"doubts": ["The state at 1.2 Å isn't the lowest that was found. A structure with one of the film's atoms moved by over 1.5 Å lies 0.57 eV lower, in rev-vdW-DF2 on the structures' mesh, and such structures weren't sought for themselves.", "The state at 3.1 Å has one of the film's atoms 1.4 Å off its site, so its energy includes that rearrangement.", "The state at 3.1 Å isn't the lowest that was found. A structure with the guest over 2.4 Å from the site lies 0.05 eV lower, in rev-vdW-DF2 on the structures' mesh, and such structures weren't sought for themselves."]}, "run_times": ["rev-vdW-DF2 single points on a crystal at several volumes in VASP, 2 runs (1 to 3 atoms): 327 to 403 s each on 16 vCPUs (AMD EPYC, Intel Xeon).", "RPBE single points on a crystal at several volumes in VASP, 2 runs (1 to 3 atoms): 21 to 76 s each on 16 vCPUs (AMD EPYC, Intel Xeon).", "BEEF-vdW single points on a crystal at several volumes in VASP, 2 runs (1 to 3 atoms): 228 to 552 s each on 16 vCPUs (AMD EPYC, Intel Xeon).", "r²SCAN+rVV10 single points on a crystal at several volumes in VASP, 2 runs (1 to 3 atoms): 94 to 250 s each on 16 vCPUs (AMD EPYC).", "a search with the learned potential PET-MAD, 4 runs (68 atoms): 51 to 111 s each on 16 vCPUs (AMD EPYC, Intel Xeon).", "rev-vdW-DF2 relaxation of a slab in VASP, with the learned potential PET-MAD choosing the steps, 11 runs (68 atoms): 429 to 1,338 s each on 16 vCPUs (AMD EPYC, Intel Xeon).", "rev-vdW-DF2 single point on a slab in VASP, with Bader's charges by critic2, 4 runs (68 atoms): 471 to 570 s each on 16 vCPUs (AMD EPYC).", "RPBE, BEEF-vdW and r²SCAN+rVV10 single points on a slab in VASP, 4 runs (68 atoms): 2,430 to 3,207 s each on 16 vCPUs (AMD EPYC, Intel Xeon).", "rev-vdW-DF2 test for spin in VASP, 4 runs (68 atoms): 815 to 1,410 s each on 16 vCPUs (AMD EPYC).", "rev-vdW-DF2 relaxation of a molecule, and its single points in four functionals, in VASP, 2 runs (2 to 4 atoms): 132 to 462 s each on 16 vCPUs (AMD EPYC)."]}